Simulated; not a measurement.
{"material": "amorphous C₇₀H₃₀ at 2.675 g/cm³", "nominal_atomic_percent": {"C": 70.0, "H": 30.0}, "how_its_cells_were_made": "Learned potentials (NEPs) cooled 6 melts of about 127 atoms (starting temperature 4000 K) at 8.8 K/ps, at the stated density. Of several coolings of each, the amorphous one of lowest energy was annealed by the learned potential PET-MAD. The amorphous ones were 3 from NEP89. VASP, in r²SCAN+rVV10 without spin, then relaxed each glass's atoms at 0 K. Springs hindered gas molecules from forming while it was hot. The density is an input. So fast a quench leaves far more dangling bonds than a real film has, and the composition may really crystallise or unmix.", "cell": "Number 2 of 3. One cell's values scatter about the glass's.", "atoms_in_the_cell": {"C": 89, "H": 38}, "structure": {"method": "A learned potential's quench, last relaxed in r²SCAN+rVV10 by our DFT code.", "cubic_cell_side_angstrom": 8.825, "positions_angstrom": {"C": [[6.69, 2.58, 1.76], [8.21, 8.24, 1.0], [7.28, 0.3, 0.63], [2.53, 8.58, 7.13], [0.71, 3.07, 8.13], [6.45, 0.81, 6.25], [0.04, 4.8, 2.42], [3.74, 2.13, 1.12], [6.63, 5.18, 8.56], [7.45, 3.9, 8.56], [0.48, 6.76, 5.57], [4.23, 0.6, 5.51], [5.58, 5.25, 0.77], [1.97, 6.51, 6.2], [3.11, 4.56, 5.27], [2.08, 2.95, 3.36], [1.07, 2.16, 5.59], [4.33, 2.02, 2.52], [3.2, 1.49, 4.98], [6.78, 2.68, 0.25], [4.8, 5.25, 6.85], [5.43, 2.81, 5.31], [3.06, 1.69, 3.48], [6.52, 5.94, 4.82], [6.74, 3.05, 4.68], [0.07, 5.06, 3.74], [1.93, 7.67, 1.04], [4.88, 0.36, 8.73], [3.35, 6.98, 5.6], [5.86, 0.25, 1.09], [4.19, 5.6, 5.53], [5.78, 1.4, 2.25], [2.54, 6.79, 8.78], [4.97, 8.13, 7.56], [2.98, 8.61, 1.6], [7.05, 5.68, 6.14], [2.35, 0.48, 2.82], [0.19, 3.53, 1.71], [0.61, 4.59, 6.01], [2.51, 0.82, 8.17], [0.84, 7.47, 3.26], [6.16, 5.37, 7.13], [0.12, 1.67, 7.93], [0.05, 6.49, 4.13], [6.54, 0.81, 3.43], [5.35, 1.46, 5.87], [3.13, 7.4, 4.19], [1.12, 0.88, 8.75], [7.7, 1.26, 5.71], [4.84, 5.43, 3.07], [2.58, 4.56, 7.73], [5.22, 5.66, 4.46], [2.83, 2.08, 7.41], [7.44, 6.38, 8.75], [4.39, 4.79, 0.37], [3.83, 8.27, 6.49], [0.37, 4.13, 4.7], [2.19, 3.17, 8.23], [7.39, 1.75, 4.33], [7.87, 6.8, 1.32], [2.65, 3.16, 0.95], [6.22, 8.27, 6.69], [7.36, 6.72, 3.87], [2.74, 4.36, 3.77], [8.16, 2.41, 2.15], [4.03, 4.73, 7.82], [2.4, 2.02, 5.97], [3.65, 4.82, 2.7], [6.94, 6.47, 2.43], [0.72, 8.34, 0.36], [3.22, 4.61, 1.21], [8.54, 5.78, 6.47], [0.03, 1.58, 6.37], [8.72, 6.22, 7.99], [8.6, 1.98, 3.54], [1.6, 3.1, 1.96], [0.65, 5.33, 0.2], [3.5, 0.72, 0.5], [1.38, 6.78, 2.08], [2.04, 4.97, 6.33], [0.55, 7.55, 7.92], [0.03, 3.94, 0.26], [0.83, 2.78, 4.26], [2.15, 5.37, 0.12], [1.95, 8.28, 3.86], [0.3, 5.94, 1.53], [5.83, 5.75, 2.09], [7.54, 1.46, 8.56], [1.93, 7.3, 7.5]], "H": [[5.68, 8.13, 1.6], [6.92, 1.2, 7.7], [1.87, 4.98, 3.65], [4.97, 7.13, 7.96], [5.9, 0.13, 3.98], [5.81, 2.69, 8.59], [3.81, 7.98, 1.93], [5.28, 3.53, 6.11], [2.96, 6.49, 3.67], [1.44, 0.9, 2.41], [6.82, 7.18, 8.41], [0.19, 7.8, 5.71], [4.62, 0.06, 4.65], [4.66, 2.97, 4.59], [2.18, 6.13, 2.38], [8.82, 8.2, 7.26], [1.21, 1.47, 0.83], [7.39, 3.57, 5.38], [7.13, 7.88, 7.08], [4.59, 3.03, 2.81], [4.05, 7.75, 3.73], [8.49, 1.58, 1.56], [1.86, 0.11, 6.36], [7.28, 0.18, 2.96], [6.01, 7.69, 5.79], [4.53, 2.57, 0.54], [6.3, 3.52, 2.14], [0.11, 8.21, 2.91], [5.13, 1.26, 8.19], [3.62, 6.88, 8.81], [6.67, 3.72, 3.83], [3.91, 2.24, 7.39], [3.51, 3.64, 5.63], [7.18, 7.76, 4.16], [0.2, 0.99, 3.46], [7.55, 3.69, 7.49], [1.57, 0.0, 4.72], [0.49, 3.59, 7.17]]}}, "density": {"method": "It's an input.", "g_per_cm3": 2.67}, "pressure": {"method": "The static pressure at that density, in r²SCAN+rVV10 by our DFT code.", "known_error": "It was within 1.5 GPa of VASP's in 19 films. It depends on the quench, and isn't a prediction of a deposited film's stress.", "caution": "Some of these results are doubtful; see the notes after them.", "gpa": 19.9, "notes_on_the_results": {"caution": ["At this density the quenched network is strongly compressed, so the values below aren't those of a film that is free of stress."]}}, "thermal_conductivity": {"method": "Calculated by the harmonic theory of Allen and Feldman, in r²SCAN+rVV10 without spin, by our plane-wave PAW DFT code. That relaxed the cell's atoms again at its volume, to 0.003 eV/Å, and found its force constants by perturbation theory, at 500 eV and the k-point (¼, ¼, ¼). They were interpolated to 4×4×4 wavevectors. The long-ranged forces of the Born charges are left out in this cell, where the filled and empty levels at that k-point, which may be a defect's, lie within 0.5 eV, and the levels there are smeared by 0.05 eV. A mode's diffusivity sums its couplings to the others by the heat flux, and we gave that sum's delta function a Gaussian's standard deviation of 2.9 meV, which is four spacings of the lower half of the modes. The modes have Bose–Einstein statistics, and the structure is frozen at every temperature. Anharmonicity, the long free paths of sound waves, any electrons' heat and a film's interfaces are left out.", "known_error": "It failed its check, and can read far too low. For 17 films of silicon nitride, silicon and carbon at room temperature, it gave a median 0.7 of the measured value, and 0.4 to 1.0 for eight in ten. It told them apart no better than one constant does. Hydrogenated silicon came out at a third of the measured value, and a bulk diamond-like carbon at under a tenth. Three carbon films read 0.8 to 1.5 at room temperature, and 0.4 to 0.9 at 100 K.", "cautions": ["Some of these results are doubtful; see the notes after them."], "at_300_k_w_per_m_k": 2.02, "along_x_y_and_z_at_300_k_w_per_m_k": [2.18, 1.43, 2.44], "by_temperature_w_per_m_k": {"100 K": 0.46, "150 K": 0.874, "200 K": 1.29, "250 K": 1.68, "300 K": 2.02, "400 K": 2.54, "500 K": 2.9, "600 K": 3.15}, "notes_on_the_results": {"cautions": ["In this cell, halving or doubling the Gaussian changes the value at 300 K by 15%.", "In this cell, halving or doubling the Gaussian changes the value at 100 K by 43%."]}}, "notes_on_the_results": {"remarks": ["3 of the 6 melts ended with crystallites or stacked layers, and are left out."]}, "run_times": ["r²SCAN+rVV10 relaxation, perturbation theory and Allen–Feldman sums in our DFT code (127 atoms): 379 s on 16 vCPUs (AMD EPYC)."]}